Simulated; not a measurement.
{"formula": "Y2Ni4ZnGa3", "space_group": "P-4m2", "property": "electric field gradients and quadrupole couplings", "method": {"name": "r²SCAN", "program": "our DFT code", "known_error": "In our tests on 74 crystals, none a known magnet or with a U, 83 quadrupole couplings lay typically 10% from the measured ones, but small ones can be far off, and in four salts with nearly degenerate d orbitals Fe's Mössbauer splittings were mostly 1.6 to 3 times too large."}, "notes": ["The gradients are for atoms at rest. Vzz is the tensor's principal value of largest size. A coupling is the size of eQVzz/h, for the isotope's tabulated quadrupole moment Q (Stone, IAEA, INDC(NDS)-0833, 2021). A site's number counts its element's sites in the structure's order.", "The gradients are those of the magnetic state, whose order, uneven filling of the orbitals or slight distortion can give a site a gradient or an asymmetry that the structure's symmetry forbids. Where it makes a site's atoms differ, the largest is given. An NQR line leaves out the hyperfine field of that order, which would split it."], "caution": "Some of these results are doubtful; see the notes after them.", "structure": {"cell": {"a": 3.97, "c": 10.113}, "sites": [["Y", "2g", 0, 0.5, 0.2496], ["Ni", "1a", 0, 0, 0], ["Ni", "1b", 0.5, 0.5, 0], ["Ni", "2g", 0, 0.5, 0.6381], ["Zn", "1c", 0.5, 0.5, 0.5], ["Ga", "1d", 0, 0, 0.5], ["Ga", "2g", 0, 0.5, 0.872]], "relaxed_in": "r²SCAN", "starting_structure": "a calculated one from the Alexandria database"}, "values": {"sites": {"Y": {"Vzz_1e21_V_per_m2": 3.33, "asymmetry": 0.1}, "Ni1": {"Vzz_1e21_V_per_m2": -1.61, "asymmetry": 0.0, "isotope": "61Ni", "quadrupole_coupling_size_MHz": 6.29, "highest_NQR_line_MHz": 3.14}, "Ni2": {"Vzz_1e21_V_per_m2": -1.51, "asymmetry": 0.0, "isotope": "61Ni", "quadrupole_coupling_size_MHz": 5.91, "highest_NQR_line_MHz": 2.95}, "Ni3": {"Vzz_1e21_V_per_m2": 0.75, "asymmetry": 0.42, "isotope": "61Ni", "quadrupole_coupling_size_MHz": 2.94, "highest_NQR_line_MHz": 1.51}, "Zn": {"Vzz_1e21_V_per_m2": -2.32, "asymmetry": 0.0, "isotope": "67Zn", "quadrupole_coupling_size_MHz": 6.84, "highest_NQR_line_MHz": 2.05}, "Ga1": {"Vzz_1e21_V_per_m2": -4.4, "asymmetry": 0.0, "Vzz_axis": "along c", "isotope": "69Ga", "quadrupole_coupling_size_MHz": 18.2, "highest_NQR_line_MHz": 9.1}, "Ga2": {"Vzz_1e21_V_per_m2": -1.76, "asymmetry": 0.09, "Vzz_axis": "along c (towards a neighbouring Ni)", "isotope": "69Ga", "quadrupole_coupling_size_MHz": 7.28, "highest_NQR_line_MHz": 3.64}}}, "ground_state": {"method": "r²SCAN", "program": "our DFT code", "energy_above_hull_meV_per_atom": 30, "magnetic_order": "antiferromagnetic", "kind_of_order_is_decided_in_this_method": false}, "notes_on_the_results": {"notes": ["By Löwdin's projections, Ga1's p orbital along the axis of Vzz holds 0.96 electrons, and the two across it 0.93 each on average; Ga2's p orbital along the axis of Vzz holds 0.91 electrons, and the two across it 0.90 each on average. These counts move charge from anions to cations, so they compare only between sites with like neighbours, and to about 0.03 electron. In our tests an imbalance of under 0.2 electron followed the gradient poorly.", "The gradient at Ni1, Ni2 and Ni3 is less sure than the known error says. In our repeats of gradients over 0.3 × 10²¹ V/m² that passed our other checks, our DFT code's and VASP's sizes differed by over a quarter at 17 of 48 sites of Ni and 12 of 44 of Ir, against 4% of all others.", "At Y, Ni1, Ni2, Ni3 and Zn, a coarser mesh of k-points may change the gradient by up to a quarter, or by 0.04 × 10²¹ V/m² where it is small.", "The remaining notes are on the crystal's structure and ground state.", "The magnetic order is undecided, since the lowest states are too close to rank with confidence. DFT often gives a metal weak moments that the real one lacks, so this one's may not be real."]}, "run_times": {"this_property": ["Our DFT code, r²SCAN single point with electric field gradients, 2 runs (20 atoms, spin-polarised): 64 s (324 k-points) and 86 s (576 k-points) on 16 vCPUs (AMD EPYC).", "Our DFT code, r²SCAN single point (20 atoms, 324 k-points, spin-polarised): 66 s on 16 vCPUs (AMD EPYC).", "Together these used 58 vCPU-minutes."]}}